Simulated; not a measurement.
{"material": "amorphous Zn₅₇In₄₃ oxide", "family": "amorphous oxide semiconductors", "design": {"base": "In", "second": "Zn", "second_percent": 57, "third": null, "third_percent": 0, "fourth": null, "fourth_percent": 0}, "nominal_atomic_percent": {"In": 19.41, "O": 54.85, "Zn": 25.73}, "method": "One cell of this glass, which learned potentials quenched from the melt and DFT then relaxed. One cell's values scatter about the glass's. Springs kept the hot anions from pairing. So fast a quench leaves more disorder than a real glass has, and the composition may really crystallise or unmix. VASP then calculated the cells in r²SCAN+rVV10 at one k-point, without spin. A cell counts as relaxed if no force is over 0.15 eV/Å. A learned potential proposes how the ions follow a strain or a field, and directions in which it slides are pinned. That can leave one cell's modulus a fifth too high. The moduli are Voigt's averages, an upper bound. Neighbours are counted within 1.32 times the cation's usual distance to its three nearest anions, and their means are over the cations. The mean bond length averages each kind of bond's median. The formation energy is from the elements' crystals and molecules, whose runs had their own cutoff and k-meshes, with no correction. The electrons' responses are plain r²SCAN's. ε∞ is from our DFT code, by perturbation theory on a 3×3×3 mesh, with the cells as VASP had relaxed them. The ions' part of κ is VASP's, with Born charges from a finite field at one k-point. The spectrum is VASP's, of independent electrons on a 3×3×3 mesh, with the empty bands raised by HSE06's shift. Tauc's line is fitted where α is 30,000 to 200,000 per cm, and no gap is given where it ends well below the cells' lowest transitions. The index is at 633 nm, from our DFT code's ε∞, with that spectrum's dispersion.", "check_against_measurements": {"summary": "Against measurements on dense films and bulk glasses of oxides and oxynitrides, this method's mean error, and its root-mean-square error in a change, were: density 1% low and 5% (45 cases); Young's modulus 18% low and 21% (29 cases); index 1% high and 3% (34 cases); dielectric constant κ 3% low and 37% (76 cases); Tauc gap 13% low and 23% (31 cases, and 1 with no value). Over amorphous materials of all sorts, they were 1% high and 2% for 50 bond lengths, and 1% high and 13% for 53 coordination numbers. No formation energy or thermal conductivity was compared. Those cases had ε∞ from VASP's finite field at one k-point, so the index and κ with our DFT code's ε∞ haven't been compared with measurements.", "properties": {"density": {"bar": "met", "least_change_taken_as_resolved": "12%"}, "Young's modulus": {"bar": "missed, with an error in a change of 21% (23% among films), against a bar of 11% and 64% for predicting no change", "least_change_taken_as_resolved": "26%"}, "refractive index": {"bar": "missed, with an error in a change of 4.1% among films, against a bar of 3.5% and 19% for predicting no change", "least_change_taken_as_resolved": "7%"}, "dielectric constant κ": {"bar": "missed, with an error in a change of 37% (45% among films), against a bar of 15% and 90% for predicting no change", "least_change_taken_as_resolved": "57%"}, "mean bond length": {"bar": "missed, with an error in a change of 2.7% among films, against a bar of 2% and 22% for predicting no change", "least_change_taken_as_resolved": "4%"}, "mean coordination number": {"bar": "missed, with an error in a change of 13% (15% among films), against a bar of 10% and 69% for predicting no change", "least_change_taken_as_resolved": "17%"}}}, "atoms_in_the_cell": {"In": 20, "O": 57, "Zn": 27}, "density_g_per_cm3": 6.303, "youngs_modulus_gpa": 105.864, "mean_coordination": 4.617, "mean_bond_length_angstrom": 2.057, "formation_energy_ev_per_atom": -1.647, "static_dielectric_constant": 15.885, "refractive_index": 2.261, "bulk_modulus_gpa": 122.171, "shear_modulus_gpa": 39.048, "electronic_dielectric_constant": 4.617, "hse06_gap_between_levels_at_gamma_ev": 1.938, "failures": [], "structure_from_the_learned_potential": {"cubic_cell_side_angstrom": 10.972, "positions_angstrom": {"In": [[10.674, 9.969, 6.061], [9.533, 1.09, 9.237], [1.52, 7.178, 5.626], [1.348, 2.131, 6.808], [5.817, 0.395, 4.343], [8.148, 1.08, 6.34], [5.754, 8.278, 10.163], [7.246, 3.831, 4.048], [4.095, 5.097, 5.78], [7.054, 3.388, 8.081], [10.857, 1.652, 3.853], [8.988, 10.111, 2.884], [10.853, 4.118, 9.67], [1.469, 9.692, 8.689], [0.073, 7.084, 0.137], [7.182, 1.26, 0.956], [7.971, 4.072, 0.476], [7.162, 6.898, 2.325], [4.803, 4.072, 1.891], [9.815, 4.351, 6.354]], "O": [[7.434, 7.861, 0.335], [4.269, 10.856, 3.034], [6.441, 9.738, 5.457], [1.658, 0.654, 4.233], [7.025, 10.727, 2.452], [5.419, 6.837, 6.169], [6.305, 1.351, 7.564], [5.084, 4.097, 7.5], [3.138, 2.869, 2.756], [2.886, 3.229, 6.017], [9.513, 0.133, 4.702], [6.422, 5.296, 1.212], [3.205, 8.756, 5.136], [9.672, 7.904, 9.682], [6.852, 2.798, 10.139], [8.521, 7.554, 6.622], [0.197, 3.574, 2.908], [1.348, 3.093, 0.163], [0.674, 2.412, 8.675], [3.511, 9.581, 8.021], [10.656, 2.61, 5.666], [10.298, 9.153, 1.327], [0.198, 10.899, 9.813], [4.406, 6.972, 9.336], [5.27, 4.416, 4.012], [0.365, 6.442, 2.086], [10.664, 5.872, 5.145], [10.232, 0.839, 2.026], [8.362, 5.517, 3.482], [8.92, 2.474, 7.754], [0.126, 8.534, 4.58], [9.562, 2.718, 10.669], [7.884, 2.858, 2.161], [1.748, 8.3, 10.24], [7.162, 1.879, 4.756], [6.194, 9.23, 8.394], [9.082, 10.522, 7.426], [7.054, 5.561, 8.793], [3.782, 1.4, 8.951], [10.176, 5.318, 8.094], [8.212, 0.057, 10.568], [4.254, 4.134, 10.578], [2.663, 5.908, 4.35], [4.748, 9.647, 0.287], [9.493, 5.428, 0.026], [4.208, 0.906, 5.679], [7.737, 4.426, 6.14], [5.309, 7.818, 2.96], [1.27, 5.67, 10.055], [2.254, 0.279, 0.578], [2.366, 8.648, 2.294], [0.529, 8.369, 7.278], [1.337, 0.037, 6.932], [2.8, 6.459, 7.148], [8.38, 8.215, 3.401], [3.191, 5.465, 1.768], [5.189, 1.968, 1.159]], "Zn": [[2.443, 6.763, 9.035], [9.269, 7.258, 4.794], [0.495, 8.229, 2.729], [8.26, 6.517, 9.925], [3.435, 7.053, 2.829], [0.371, 10.758, 0.792], [4.894, 2.359, 10.207], [5.098, 5.181, 9.226], [5.249, 8.313, 4.877], [8.836, 9.266, 10.794], [10.246, 5.282, 3.154], [10.77, 2.635, 1.22], [5.43, 9.579, 2.062], [2.869, 9.334, 0.512], [1.977, 4.507, 3.04], [5.116, 10.877, 8.405], [4.344, 7.859, 7.481], [3.152, 10.363, 6.251], [3.475, 1.204, 1.738], [7.111, 6.178, 6.859], [3.138, 2.013, 4.44], [4.446, 2.247, 7.159], [7.527, 9.209, 7.012], [2.6, 10.003, 3.675], [2.496, 4.643, 0.175], [10.036, 7.236, 7.87], [1.986, 1.598, 9.994]]}}, "structure_relaxed_by_dft": {"cubic_cell_side_angstrom": 10.943, "positions_angstrom": {"In": [[10.648, 9.942, 6.049], [9.513, 1.087, 9.2], [1.519, 7.16, 5.607], [1.345, 2.131, 6.795], [5.799, 0.398, 4.324], [8.11, 1.052, 6.324], [5.741, 8.22, 10.142], [7.223, 3.825, 4.038], [4.076, 5.082, 5.766], [7.036, 3.379, 8.053], [10.83, 1.638, 3.84], [8.968, 10.084, 2.876], [10.822, 4.113, 9.654], [1.473, 9.678, 8.673], [0.074, 7.083, 0.155], [7.17, 1.262, 0.954], [7.939, 4.077, 0.465], [7.152, 6.89, 2.311], [4.779, 4.06, 1.886], [9.787, 4.334, 6.338]], "O": [[7.426, 7.84, 0.341], [4.26, 10.824, 3.02], [6.448, 9.731, 5.449], [1.656, 0.65, 4.224], [7.01, 10.706, 2.452], [5.401, 6.817, 6.143], [6.289, 1.326, 7.564], [5.073, 4.086, 7.48], [3.112, 2.87, 2.737], [2.872, 3.236, 5.999], [9.482, 0.136, 4.698], [6.394, 5.285, 1.222], [3.198, 8.732, 5.124], [9.659, 7.892, 9.647], [6.823, 2.805, 10.101], [8.509, 7.527, 6.603], [0.176, 3.552, 2.902], [1.337, 3.089, 0.169], [0.655, 2.413, 8.65], [3.508, 9.558, 8.005], [10.634, 2.603, 5.645], [10.282, 9.09, 1.317], [0.19, 10.869, 9.789], [4.378, 6.942, 9.315], [5.241, 4.39, 4.012], [0.396, 6.39, 2.092], [10.654, 5.852, 5.142], [10.196, 0.809, 2.017], [8.333, 5.517, 3.491], [8.895, 2.464, 7.716], [0.128, 8.519, 4.57], [9.516, 2.715, 10.63], [7.872, 2.863, 2.16], [1.741, 8.282, 10.216], [7.135, 1.881, 4.747], [6.175, 9.16, 8.371], [9.067, 10.485, 7.423], [7.029, 5.552, 8.781], [3.751, 1.392, 8.918], [10.108, 5.297, 8.09], [8.184, 0.066, 10.53], [4.228, 4.108, 10.556], [2.657, 5.899, 4.334], [4.756, 9.632, 0.26], [9.469, 5.433, 0.049], [4.198, 0.913, 5.664], [7.709, 4.412, 6.122], [5.309, 7.802, 2.949], [1.251, 5.668, 10.025], [2.25, 0.27, 0.572], [2.363, 8.629, 2.28], [0.554, 8.347, 7.256], [1.331, 0.043, 6.921], [2.79, 6.419, 7.122], [8.364, 8.199, 3.384], [3.195, 5.472, 1.754], [5.184, 1.96, 1.163]], "Zn": [[2.422, 6.749, 8.998], [9.237, 7.225, 4.778], [0.504, 8.189, 2.733], [8.258, 6.509, 9.875], [3.439, 7.045, 2.824], [0.38, 10.702, 0.79], [4.874, 2.338, 10.173], [5.075, 5.153, 9.214], [5.247, 8.299, 4.865], [8.814, 9.251, 10.75], [10.207, 5.261, 3.148], [10.721, 2.623, 1.213], [5.429, 9.558, 2.04], [2.883, 9.302, 0.5], [1.945, 4.525, 3.017], [5.113, 10.828, 8.373], [4.335, 7.839, 7.464], [3.138, 10.342, 6.232], [3.457, 1.204, 1.731], [7.084, 6.166, 6.842], [3.137, 2.025, 4.423], [4.428, 2.242, 7.144], [7.52, 9.171, 7.012], [2.588, 9.981, 3.655], [2.479, 4.65, 0.176], [10.034, 7.216, 7.842], [1.98, 1.604, 9.969]]}}, "run_times": ["r²SCAN response to a field in our DFT code, 4 runs (102 to 104 atoms): 32 to 34 s each on one H100."]}